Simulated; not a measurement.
{"title": "HCl turning OH into H₂O, on bare Cu₂O(111) (after 1 HCl)", "sort": "an anion's removal by an acid", "process": "chemical etching, by neutral molecules or atoms in a vacuum, with no ions, light or solvent", "equation": "*Cu + *OH + HCl(g) → *Cu–Cl + H₂O(g)", "notation": "A star marks an atom that is bound to the rest of the solid, a dot a dangling bond, and (g) one molecule or atom in the gas. A cation is written with every halogen that touches it, shared ones included, and without its other anions, so that isn't its valence.", "surface": "bare Cu₂O(111). The surface had already been through *Cu + *O + HCl(g) → *Cu–Cl + *O–H. Each earlier step gave the lowest such product that a search found, whatever its barrier.", "molecules": ["HCl, hydrogen chloride"], "series": [{"series": "A molecule parts over two of the surface's atoms (the etchant: HCl; the proton's relay: none; the earlier steps: 1 × HCl on one anion; the atoms to which its halves are drawn: a cation and OH)", "what_changes": "the surface and its site", "here": "bare Cu₂O(111); Cu and OH"}, {"series": "A molecule parts over two of the surface's atoms (the etchant: HX; the proton's relay: none; the surface: bare Cu₂O(111); the earlier steps: 1 × HX on one O; the atoms to which its halves are drawn: Cu and OH)", "what_changes": "the halogen X", "here": "Cl"}], "method": {"slab": "The slab was cut from the bulk crystal, with 4 trilayers, of which the lowest 2 are held. Its back is bare and relaxed. For this record DFT relaxed all but the 48 held atoms of the slab's 98 (Cu₆₄HO₃₂Cl), in a periodic cell of 11.96 by 11.96 Å at 120° (1.24 nm²) that is 25 Å high. The cell's sides and the held atoms' places were set beforehand, with our DFT code, another plane-wave PAW code.", "dft": "Plane-wave PAW DFT in VASP 6.6.1, with a cutoff of 500 eV, the Γ point alone, Gaussian smearing of 0.01 eV and a dipole correction. Each gas is one molecule in a box, at the same cutoff. The PAW datasets are VASP's Cl_h, Cu_GW, H_GW and O_GW_new, whose projectors are applied in real space on slabs. Structures were converged on r²SCAN+rVV10's own forces, to 0.03 eV/Å unless a doubt says otherwise, by our optimiser, in which a learned potential only chooses the next point. Each energy is then a single point from a fresh start, with its total moment held at a whole number. Where a closed shell on a slab had orbitals that polarise easily, or a narrow gap, a start with opposed moments was tried too, and a triplet if that won, if the gap was narrow or, in r²SCAN+rVV10, if one atom had filled and empty levels close together. A molecule with a small gap was tried at other total moments. Other methods began from r²SCAN+rVV10's moments, and on a slab kept an open shell's total. The lowest state is given, and that search can miss a lower one. The values in HSE06-D3(BJ), rev-vdW-DF2 and RPBE are such single points on r²SCAN+rVV10's structures, and not those methods' own minima or saddles. RPBE has no dispersion term, so can put a state that dispersion binds, as it does a large adsorbed molecule, far too high. Short launches in RPBE start each run, seed its spins, and print the charges of r²SCAN+rVV10's orbitals, which they then hold still. Their energies and forces, of which VASP can warn, aren't used. HSE06's exact exchange is on VASP's coarser grid (PRECFOCK = Fast), which by an estimate puts about 1% of such cases off by 0.02 to 0.05 eV, or over 10% of a small value.", "search": "Paths were searched with the potential PET-MAD (PET-MAD-S 1.6, learned from r²SCAN without spin), with D3(BJ) added. From 4 choices of reacting atoms it relaxed 240 poses with the bonds half made, tried to climb from 44 of them to saddles, and drove the bonds from 78 other starts, and found 0 paths. The choices were of these sorts: over two bonded atoms; over two atoms that aren't bonded. One of the lowest paths was then tried in DFT. Each saddle has a negative curvature in DFT, and was followed down on both sides. A lower path, or another reaction altogether, may exist. Any barrier between the gas and the path's start wasn't searched for in DFT. Beside those counts, a second search from 40 new starts, with another learned potential, offered DFT one further path. The path that is given came from it. The lowest product was also sought by a second search, from new starts.", "zero_point_terms": "They are harmonic, from the vibrations of 15 atoms at and around the reacting bonds, with all the others held. DFT's are from central differences of 0.03 Å, which soften the turning of an X–H, so that a free H₂'s or HF's reads up to about 200i cm⁻¹. "}, "known_errors": ["This sort of step hasn't been checked against measurements. Where 17 saddles from the same search were set against experiments, mostly for small molecules on silicon and metals, r²SCAN+rVV10's energy from the gas was off by 0.38 eV on average (70% of their mean size), and too low in 16. These checks, and any counts of repeated searches, are from calculations in our DFT code, another code. The quickest 26 of 28 steps that were searched afresh in both codes had the same sort of outcome, though in one a search found only a part of the path. Their r²SCAN+rVV10 barriers and other energies differed by a mean 0.018 eV (under 2%), and by at most 0.05 eV but for two reaction energies (0.13 and 0.28 eV), whose searches probably found different products. The other 2 weren't compared.", "In a random 44 steps with a whole barrier, a harder search from another seed moved that by a mean 0.04 eV (3%), and lowered no highest saddle by over 0.05 eV, but in two it found only a barrier 0.3 or 0.5 eV (5 or 48%) higher. Of eight with a partial or stray path, it lowered one by 1.05 eV (75% of those barriers' mean). Of 11 with no barrier, it gave a saddle in one. ", "Energies are electronic ones, extrapolated to no smearing, with no zero-point, thermal or entropy terms and no spin–orbit coupling. They hold for this slab and coverage, and the slab's size wasn't varied for this case.", "A surface that earlier steps prepared may not be in its lowest form. "], "doubts": ["Some of these results are doubtful; see the notes after them."], "reacting_bonds": {"mechanism_searched": "The molecule's Cl goes to Cu. Its H goes to OH, which leaves as H₂O.", "site_and_mechanism": "over two bonded atoms", "bonds_to_form": ["Cu90–Cl99", "O93–H100"], "bonds_to_break": ["Cl99–H100"], "bonds_free_to_break_or_stay": ["O93–Cu81", "O93–Cu85", "O93–Cu90"]}, "outcome": "One saddle was found on the path. The step's largest rise is from the path's end to the products apart.", "values": [{"quantity": "barrier, for a later part of the step", "definition": "The energy of the saddle less that of the path's start.", "eV": {"r²SCAN+rVV10": 0.01, "HSE06-D3(BJ)": 0.01, "rev-vdW-DF2": 0.0, "RPBE": -0.01}, "agreement": "The slab's 3 methods with dispersion span 0.01 eV.", "zero_point_term_to_add_eV": {"r²SCAN+rVV10": -0.02}}, {"quantity": "saddle's energy from the gas, for a later part of the step", "definition": "The energy of the saddle less that of the reactants apart. It's negative where the saddle lies below the gas's level.", "eV": {"r²SCAN+rVV10": -0.46, "HSE06-D3(BJ)": -0.53, "rev-vdW-DF2": -0.41, "RPBE": -0.01}, "agreement": "The slab's 3 methods with dispersion agree on the sign, and span 0.12 eV, or 26% of r²SCAN+rVV10's value.", "zero_point_term_to_add_eV": {"r²SCAN+rVV10": -0.01}}, {"quantity": "reverse barrier, for a part of the step", "definition": "The energy of the saddle less that of the path's end.", "eV": {"r²SCAN+rVV10": 0.97, "HSE06-D3(BJ)": 0.78, "rev-vdW-DF2": 0.88, "RPBE": 0.83}, "agreement": "The slab's 3 methods with dispersion span 0.19 eV, or 20% of r²SCAN+rVV10's value.", "zero_point_term_to_add_eV": {"r²SCAN+rVV10": -0.12}}, {"quantity": "largest rise", "definition": "Each method's own largest rise from one state to a later one, between the reactants and the products, among the states that it calculated. In r²SCAN+rVV10 it's from the path's end to the products apart.", "eV": {"r²SCAN+rVV10": 0.37, "HSE06-D3(BJ)": 0.45, "rev-vdW-DF2": 0.28, "RPBE": 0.01}, "agreement": "The slab's 3 methods with dispersion span 0.17 eV, or 46% of r²SCAN+rVV10's value.", "zero_point_term_to_add_eV": {"r²SCAN+rVV10": -0.09}}, {"quantity": "adsorption energy", "definition": "The energy of the path's start less that of the reactants apart. It's negative where the gas binds, before it reacts. Only places near the reacting sites were searched.", "eV": {"r²SCAN+rVV10": -0.47, "HSE06-D3(BJ)": -0.54, "rev-vdW-DF2": -0.41, "RPBE": 0.01}, "agreement": "The slab's 3 methods with dispersion agree on the sign, and span 0.13 eV, or 28% of r²SCAN+rVV10's value.", "zero_point_term_to_add_eV": {"r²SCAN+rVV10": 0.02}}, {"quantity": "reaction energy", "definition": "The energy of the products apart less that of the reactants apart. It's negative where the step releases energy. The surface after was relaxed from this path's end, and may not be in its lowest form.", "eV": {"r²SCAN+rVV10": -1.06, "HSE06-D3(BJ)": -0.86, "rev-vdW-DF2": -1.0, "RPBE": -0.99}, "agreement": "The slab's 3 methods with dispersion agree on the sign, and span 0.20 eV, or 19% of r²SCAN+rVV10's value. RPBE, without dispersion, has the same sign as r²SCAN+rVV10.", "zero_point_term_to_add_eV": {"r²SCAN+rVV10": 0.02}}, {"quantity": "reaction energy to the lowest product found", "definition": "The same equation's energy, to the lowest product of a separate search over sites and conformers, which a learned potential proposed and DFT relaxed. No path to that product was calculated. This case's series take this value. Its route or site: over two atoms that aren't bonded. In it Cu80 is bonded to O72, Cl99, Cu81, Cu61, Cu90 and Cu88; Cu81 is bonded to O73, Cl99, Cu90, Cu85, Cu80, Cu65 and Cu61; Cu85 is bonded to O75, Cl97, Cu90, Cu78, Cu81, Cu65, Cu57 and Cu55; Cu90 is bonded to O74, Cu81, Cu85, Cu78, Cu57, Cu80, Cu61 and Cu54; Cl99 is bonded to Cu80 and Cu81. The lowest product also has Cu80–Cu88 formed, and Cu59–Cu80, Cu80–Cu87 and Cu80–Cu92 parted, which its energy includes.", "eV": {"r²SCAN+rVV10": -1.06, "HSE06-D3(BJ)": -0.85, "rev-vdW-DF2": -1.0, "RPBE": -0.98}, "agreement": "The slab's 3 methods with dispersion agree on the sign, and span 0.21 eV, or 20% of r²SCAN+rVV10's value. RPBE, without dispersion, has the same sign as r²SCAN+rVV10."}, {"quantity": "reaction energy before anything leaves", "definition": "The energy of the path's end less that of the reactants apart.", "eV": {"r²SCAN+rVV10": -1.43, "HSE06-D3(BJ)": -1.31, "rev-vdW-DF2": -1.28, "RPBE": -0.84}, "agreement": "The slab's 3 methods with dispersion agree on the sign, and span 0.15 eV, or 10% of r²SCAN+rVV10's value. RPBE, without dispersion, has the same sign as r²SCAN+rVV10.", "zero_point_term_to_add_eV": {"r²SCAN+rVV10": 0.11}}, {"quantity": "desorption energy of what leaves", "definition": "The energy of the products apart less that of the path's end. It includes the surface's relaxation afterwards, and no barrier to it was searched for.", "eV": {"r²SCAN+rVV10": 0.37, "HSE06-D3(BJ)": 0.45, "rev-vdW-DF2": 0.28, "RPBE": -0.15}, "agreement": "The slab's 3 methods with dispersion agree on the sign, and span 0.17 eV, or 46% of r²SCAN+rVV10's value. RPBE, without dispersion, has the opposite sign to r²SCAN+rVV10.", "zero_point_term_to_add_eV": {"r²SCAN+rVV10": -0.09}}], "states": {"about": "All of these are r²SCAN+rVV10's, unless a key names another method. An atom's number is its place in the cell, and a bonded neighbour is any atom within about 1.3 times the sum of the covalent radii, which at a saddle can be a mere contact. Energies count from the surface before the step, with any arriving gas far away. An imaginary wavenumber is from DFT's curvature along a direction that the optimiser's model gave, so its size is roughly a lower limit. Stiff vibrations are the harmonic ones above 1300 cm⁻¹, of the atoms around the reacting bonds alone. A slab's gap and edges are those of the whole thin slab at its k-points, surface states and underside included, so they aren't the material's own. Where a molecule has no bound empty level, its LUMO is a state of its box. The dipole is the whole cell's, and is positive where its positive end is on top. Bader's charges are from VASP's smooth valence density, in basins that critic2 found, and in tests lay up to 0.23 e from those of our DFT code (about 6% of Si's, and 10% of H's). ", "in_order": [{"state": "the surface before the step", "is": "a minimum", "lengths_Å": {"O93–Cu81": 1.85, "O93–Cu85": 1.93, "O93–Cu90": 1.91}, "stiff_vibrations_per_cm": [3638], "bonded_neighbours_Å": {"Cu81": "O73 1.82, O93 1.85, Cu80 2.48, Cu53 2.74", "Cu85": "O75 1.85, O93 1.93, Cu78 2.67, Cu55 2.70, Cu65 2.75, Cu57 2.82, Cu90 2.83", "Cu90": "O74 1.86, O93 1.91, Cu57 2.72, Cu78 2.73, Cu54 2.74, Cu61 2.78, Cu85 2.83", "O93": "H98 0.97, Cu81 1.85, Cu90 1.91, Cu85 1.93"}, "bader_charges_e": {"Cu81": 0.6, "Cu85": 0.57, "Cu90": 0.57, "O93": -1.23}, "gap_eV": {"r²SCAN+rVV10": 0.85, "HSE06-D3(BJ)": 1.94}, "band_edges_from_the_vacuum_eV": {"r²SCAN+rVV10": {"highest_filled": -5.25, "lowest_empty": -4.4}, "HSE06-D3(BJ)": {"highest_filled": -5.88, "lowest_empty": -3.93}}, "dipole_e_Å": -0.04}, {"state": "the arriving gas", "is": "a molecule of HCl", "lengths_Å": {"Cl99–H100": 1.28}, "stiff_vibrations_per_cm": [2979], "bonded_neighbours_Å": {"Cl99": "H100 1.28", "H100": "Cl99 1.28"}, "bader_charges_e": {"Cl99": -0.3, "H100": 0.3}, "homo_lumo_gap_eV": {"r²SCAN+rVV10": 7.79, "HSE06-D3(BJ)": 8.3}}, {"state": "the path's start", "is": "a minimum", "energy_eV": -0.47, "lengths_Å": {"Cu90–Cl99": 3.63, "O93–H100": 1.89, "Cl99–H100": 1.32, "O93–Cu81": 1.87, "O93–Cu85": 1.98, "O93–Cu90": 2.29}, "stiff_vibrations_per_cm": [2363, 3676], "bonded_neighbours_Å": {"Cu81": "O73 1.83, O93 1.87, Cu77 2.52, Cu53 2.74", "Cu85": "O75 1.90, O93 1.98, Cu65 2.67, Cu55 2.68, Cu57 2.75", "Cu90": "O74 1.88, Cl97 2.19, Cu78 2.42, Cu82 2.51", "O93": "H98 0.97, Cu81 1.87, Cu85 1.98", "Cl99": "H100 1.32, Cu80 2.31", "H100": "Cl99 1.32"}, "bader_charges_e": {"Cu81": 0.56, "Cu85": 0.55, "Cu90": 0.59, "O93": -1.23, "Cl99": -0.35, "H100": 0.37, "sum over the atoms from the gas": 0.01}, "gap_eV": {"r²SCAN+rVV10": 0.88, "HSE06-D3(BJ)": 2.03}, "dipole_e_Å": 0.25, "other_bonds_since_the_reactants": "Cu60–Cu79, Cu77–Cu81, Cu78–Cu83, Cu78–Cu92, Cu79–Cu88, Cu79–Cu91, Cu80–Cu84, Cu80–Cl99 and 1 more formed, and Cu54–Cu90, Cu57–Cu90, Cu61–Cu80, Cu61–Cu90, Cu64–Cu77, Cu77–Cu84, Cu78–Cu82, Cu79–Cu87 and 2 more parted"}, {"state": "the saddle", "is": "a saddle", "energy_eV": -0.46, "lengths_Å": {"Cu90–Cl99": 3.54, "O93–H100": 1.55, "Cl99–H100": 1.39, "O93–Cu81": 1.89, "O93–Cu85": 2.06, "O93–Cu90": 2.36}, "angles_deg": {"H100–Cl99–Cu90": 38, "O93–Cu90–Cl99": 55, "Cl99–H100–O93": 173, "Cu81–O93–H100": 90, "Cu85–O93–H100": 154, "Cu90–O93–H100": 79}, "stiff_vibrations_per_cm": [1584, 3674], "bonded_neighbours_Å": {"Cu81": "O73 1.83, O93 1.89, Cu77 2.53, Cu53 2.75", "Cu85": "O75 1.93, O93 2.06, Cu65 2.63, Cu57 2.64, Cu55 2.66, Cu90 2.75, Cu78 2.78", "Cu90": "O74 1.88, Cl97 2.18, Cu78 2.42, Cu82 2.49, Cu85 2.75", "O93": "H98 0.97, Cu81 1.89, Cu85 2.06", "Cl99": "H100 1.39, Cu80 2.25", "H100": "Cl99 1.39"}, "bader_charges_e": {"Cu81": 0.56, "Cu85": 0.52, "Cu90": 0.58, "O93": -1.23, "Cl99": -0.44, "H100": 0.44}, "gap_eV": {"r²SCAN+rVV10": 0.87, "HSE06-D3(BJ)": 2.0}, "dipole_e_Å": 0.2, "other_bonds_since_the_reactants": "Cu60–Cu79, Cu77–Cu81, Cu78–Cu83, Cu78–Cu92, Cu79–Cu88, Cu79–Cu91, Cu80–Cu84, Cu80–Cl99 and 1 more formed, and Cu54–Cu90, Cu57–Cu90, Cu61–Cu80, Cu61–Cu90, Cu64–Cu77, Cu77–Cu84, Cu79–Cu87, Cu79–Cu89 and 1 more parted"}, {"state": "the path's end", "is": "a minimum", "energy_eV": -1.43, "lengths_Å": {"Cu90–Cl99": 2.4, "O93–H100": 0.99, "Cl99–H100": 3.03, "O93–Cu81": 1.95, "O93–Cu85": 2.63, "O93–Cu90": 3.62}, "stiff_vibrations_per_cm": [1598, 3255, 3603], "bonded_neighbours_Å": {"Cu81": "O73 1.89, O93 1.95, Cu85 2.59, Cu77 2.74, Cu89 2.80", "Cu85": "O75 1.97, Cu90 2.44, Cu78 2.48, Cu65 2.48, Cu57 2.50, Cu55 2.55, Cu81 2.59", "Cu90": "O74 2.00, Cl99 2.40, Cu85 2.44, Cu78 2.56, Cu80 2.58, Cu57 2.60, Cu61 2.81", "O93": "H98 0.97, H100 0.99, Cu81 1.95", "Cl99": "Cu80 2.12, Cu90 2.40", "H100": "O93 0.99"}, "bader_charges_e": {"Cu81": 0.66, "Cu85": 0.3, "Cu90": 0.46, "O93": -1.28, "Cl99": -0.55, "H100": 0.68}, "gap_eV": {"r²SCAN+rVV10": 0.42, "HSE06-D3(BJ)": 1.28}, "dipole_e_Å": -0.09, "other_bonds_since_the_reactants": "Cu60–Cu79, Cu77–Cu81, Cu79–Cu88, Cu79–Cu91, Cu80–Cu90 and Cu80–Cl99 formed, and Cu53–Cu81, Cu59–Cu80, Cu62–Cu79, Cu79–Cu87, Cu79–Cu89, Cu80–Cu81 and Cu80–Cu92 parted"}, {"state": "the surface after the step", "is": "a minimum", "lengths_Å": {"Cu90–Cl99": 2.79}, "bonded_neighbours_Å": {"Cu81": "O73 1.95, Cl99 2.44, Cu90 2.46, Cu80 2.50, Cu85 2.51, Cu65 2.55, Cu61 2.63, Cu53 2.76", "Cu85": "O75 1.94, Cl97 2.41, Cu90 2.42, Cu81 2.51, Cu78 2.52, Cu65 2.53, Cu57 2.63, Cu55 2.81", "Cu90": "O74 1.96, Cu85 2.42, Cu81 2.46, Cu80 2.60, Cu61 2.62, Cu78 2.64, Cu57 2.74, Cu54 2.76, Cl97 2.67", "Cl99": "Cu80 2.10, Cu81 2.44"}, "bader_charges_e": {"Cu81": 0.41, "Cu85": 0.42, "Cu90": 0.42, "Cl99": -0.51}, "gap_eV": {"r²SCAN+rVV10": 0.31, "HSE06-D3(BJ)": 1.01}, "band_edges_from_the_vacuum_eV": {"r²SCAN+rVV10": {"highest_filled": -5.4, "lowest_empty": -5.09}, "HSE06-D3(BJ)": {"highest_filled": -6.01, "lowest_empty": -5.0}}, "dipole_e_Å": -0.18, "other_bonds_since_the_reactants": "Cu60–Cu79, Cu61–Cu81, Cu79–Cu83, Cu79–Cu91, Cu80–Cu90, Cu80–Cl99, Cu81–Cu90, Cu81–Cl99 and 2 more formed, and Cu59–Cu80, Cu62–Cu79, Cu79–Cu82, Cu79–Cu87, Cu79–Cu89, Cu80–Cu87 and Cu80–Cu92 parted"}, {"state": "the leaving gas", "is": "a molecule of H₂O", "lengths_Å": {"O93–H100": 0.96}, "stiff_vibrations_per_cm": [1636, 3785, 3888], "bonded_neighbours_Å": {"O93": "H100 0.96, H98 0.96", "H100": "O93 0.96"}, "bader_charges_e": {"O93": -1.24, "H100": 0.62}, "homo_lumo_gap_eV": {"r²SCAN+rVV10": 7.18, "HSE06-D3(BJ)": 7.96}}]}, "structures": {"about": "Positions in Å of the reacting groups and the atoms that hold them, with the vacuum along +z. The minima and saddles are r²SCAN+rVV10's. The slab is periodic in its plane, so two bonded atoms may be printed a cell apart.", "the path's start": "Cu53 2.98 2.05 11.66; Cu55 -3.17 1.99 11.67; Cu57 -1.71 4.65 11.46; Cu61 1.28 4.62 11.42; Cu65 -0.25 2.07 11.48; O73 3.14 1.99 13.49; O74 -0.02 6.77 13.51; O75 -3.19 1.91 13.50; Cu77 0.83 0.19 13.63; Cu78 -3.32 5.18 13.90; Cu80 3.46 5.60 13.89; Cu81 1.46 2.62 13.86; Cu82 -1.38 7.98 13.92; Cu85 -1.60 2.94 13.62; Cu89 3.19 0.22 14.00; Cu90 -1.03 5.58 14.56; O93 0.01 3.54 14.61; Cl97 -2.60 4.96 15.95; H98 -0.20 3.18 15.49; Cl99 2.34 5.31 15.89; H100 1.29 4.73 15.33", "the saddle": "Cu53 2.95 2.00 11.66; Cu55 -3.16 2.00 11.67; Cu57 -1.71 4.64 11.47; Cu61 1.30 4.63 11.41; Cu65 -0.24 2.10 11.50; O73 3.11 1.87 13.48; O74 -0.06 6.72 13.50; O75 -3.15 1.91 13.51; Cu77 0.75 0.06 13.66; Cu78 -3.37 5.14 13.88; Cu80 3.26 5.46 13.95; Cu81 1.43 2.49 13.89; Cu82 -1.44 7.92 13.90; Cu85 -1.59 3.04 13.55; Cu89 3.12 0.10 13.99; Cu90 -1.08 5.54 14.55; O93 0.06 3.48 14.72; Cl97 -2.64 4.89 15.93; H98 -0.24 3.06 15.54; Cl99 2.16 5.15 15.89; H100 1.11 4.44 15.32", "the path's end": "Cu53 2.54 2.03 11.65; Cu55 -3.26 1.91 11.67; Cu57 -1.65 4.72 11.49; Cu61 1.32 4.76 11.40; Cu65 -0.26 2.21 11.44; O73 2.25 2.02 13.48; O74 -0.13 7.00 13.52; O75 -3.18 1.79 13.53; Cu77 0.06 -0.41 13.61; Cu78 -2.85 5.13 13.86; Cu80 2.29 5.02 13.80; Cu81 0.57 2.18 14.33; Cu82 -1.58 8.09 13.82; Cu85 -1.66 3.02 13.32; Cu89 2.52 0.23 13.84; Cu90 -0.29 5.01 13.69; O93 -0.88 1.99 15.62; Cl97 -2.49 4.64 15.87; H98 -1.60 1.37 15.40; Cl99 1.17 4.51 15.53; H100 -1.33 2.84 15.86"}, "notes_on_the_results": {"doubts": ["This is the stoichiometric face, whose singly bonded Cu have sunk sideways, 1.6 Å from their sites, and move easily. A face without them may be more stable, and wasn't tried.", "By the path's start, Cu60–Cu79 formed too. The equation doesn't show that, and the energies include it.", "By the path's end, Cu62–Cu79 parted too. The equation doesn't show that, and the energies include it.", "One of the potential's lowest adsorbed complexes reacted as DFT relaxed it, by this step or another, so there may be a way with no barrier.", "By the path's start O76, Cu77, Cu79, Cu80, Cu86, Cu87, Cu90, Cu92 and O95 have already moved by over 1 Å, with Cu77–Cu81, Cu78–Cu92, Cu79–Cu91, Cu80–Cu84 and Cu90–Cl97 formed, and Cu61–Cu90, Cu64–Cu77, Cu77–Cu84, Cu79–Cu87 and Cu80–Cu81 parted. No saddle was located for that, and one may lie higher."]}, "run_times": ["search for the lowest product with the learned potential PET-MAD and D3(BJ), 2 runs (98 to 100 atoms): 353 to 387 s each on 16 vCPUs (AMD EPYC).", "r²SCAN+rVV10 relaxation in VASP, with the learned potential PET-MAD choosing the steps, 18 runs (96 to 100 atoms): 482 to 4,434 s each on 32 vCPUs (AMD EPYC, Intel Xeon).", "r²SCAN+rVV10 single point in VASP, after a rough start in RPBE, 21 runs (96 to 100 atoms): 1,677 to 5,643 s each on 32 vCPUs (AMD EPYC, Intel Xeon).", "r²SCAN+rVV10 relaxation of a molecule in VASP, with the learned potential PET-MAD choosing the steps, 3 runs (2 to 3 atoms): 57 to 82 s each on 8 vCPUs (AMD EPYC, Intel Xeon).", "r²SCAN+rVV10 single point of a molecule in VASP, after a rough start in RPBE, 3 runs (2 to 3 atoms): 75 to 91 s each on 8 vCPUs (AMD EPYC, Intel Xeon).", "relaxations with the learned potential PET-MAD and D3(BJ), 2 runs (97 to 98 atoms): 117 to 140 s each on 8 vCPUs (AMD EPYC, Intel Xeon).", "search for the step's paths with the learned potential PET-MAD and D3(BJ), 2 runs (100 atoms): 6,756 to 14,075 s each on 16 vCPUs (AMD EPYC).", "starts for a second search with the learned potential PET-MAD and D3(BJ), 2 runs (100 atoms): 285 to 297 s each on 8 vCPUs (AMD EPYC).", "searches for saddles and their ends with a learned potential, and not DFT, 2 runs (100 atoms): 186 to 311 s each on one shared H100.", "first guesses at the step's saddles with the learned potential PET-MAD and D3(BJ) (100 atoms): 209 s on 16 vCPUs (Intel Xeon).", "relaxations with a learned potential, and not DFT (97 atoms): 27 s on one shared H100.", "checks of the proposed structures with the learned potential PET-MAD and D3(BJ) (100 atoms): 40 s on 8 vCPUs (Intel Xeon).", "rev-vdW-DF2 single point in VASP, after a rough start in RPBE, 9 runs (97 to 100 atoms): 1,020 to 2,493 s each on 16 vCPUs (AMD EPYC, Intel Xeon).", "RPBE single point in VASP, after a rough start in RPBE, 9 runs (97 to 100 atoms): 721 to 2,066 s each on 16 vCPUs (AMD EPYC, Intel Xeon).", "HSE06-D3(BJ) single point in VASP, after a rough start in RPBE, 9 runs (97 to 100 atoms): 3,497 to 17,368 s each on 32 vCPUs (AMD EPYC, Intel Xeon).", "rev-vdW-DF2 single point of a molecule in VASP, after a rough start in RPBE, 3 runs (2 to 3 atoms): 29 to 48 s each on 8 vCPUs (AMD EPYC).", "RPBE single point of a molecule in VASP, after a rough start in RPBE, 3 runs (2 to 3 atoms): 15 to 26 s each on 8 vCPUs (AMD EPYC, Intel Xeon).", "HSE06-D3(BJ) single point of a molecule in VASP, after a rough start in RPBE, 3 runs (2 to 3 atoms): 28 to 37 s each on 8 vCPUs (AMD EPYC).", "r²SCAN+rVV10 force constants by finite differences in VASP, 7 runs (97 to 100 atoms): 7,002 to 12,741 s each on 32 vCPUs (AMD EPYC, Intel Xeon).", "r²SCAN+rVV10 force constants by finite differences in VASP, 3 runs (2 to 3 atoms): 323 to 408 s each on 8 vCPUs (AMD EPYC, Intel Xeon).", "single points on a second search's paths with the learned potential PET-MAD and D3(BJ) (100 atoms): 120 s on 4 vCPUs (AMD EPYC).", "r²SCAN+rVV10 search for saddles and their ends in VASP, with the learned potential PET-MAD choosing the steps (100 atoms): 6,647 s on 32 vCPUs (AMD EPYC)."]}